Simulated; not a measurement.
{"formula": "SrPuCl4", "space_group": "C2/c", "property": "relaxed structure and formation energy", "method": {"name": "r²SCAN+rVV10", "program": "dft", "known_error": "On compounds of Pa to Cm in our tests, with or without rVV10, it missed over 50 measured formation enthalpies by 0.07 to 0.08 eV per atom and 147 volumes by 2.2% on average."}, "notes": ["A learned potential took the relaxation's first steps, and DFT finished it. No distortion of lower symmetry was looked for, except any that an order of spins or orbitals brings, so the crystal may be unstable against one.", "The values with spin–orbit coupling rest on a further run, with no atom moved and the spins started along c. All the others leave it out. With Pa to Cm we haven't tested the coupling's effect on the formation energy against measurement, and it can differ much between functionals and between programs.", "The hull is built from a list of measured and predicted phases of these elements, in the same method. Most of those were relaxed by a learned potential and then loosely by DFT, which in a few left the potential's cell as it was.", "In our tests the cohesive energies of Th to Cm missed by up to 1 eV per atom.", "The density takes Pu's mass number as 244.", "A label such as Cl1 counts that element's sites, in the structure's order.", "Our list of phases has no other structure of this formula, so none was compared.", "A partly filled 5f shell has several states in r²SCAN, and a calculation can end in one that is up to 0.1 eV per atom above the lowest, with another gap and another ranking of the magnetic orders. In our tests, r²SCAN put plutonium's dihalides, Pu₂Cl₅ and Pu₂Br₅ 50 to 150 meV per atom below mixtures of the metal and the trihalide. That is doubtful, since a study of the phase diagram of Pu and PuCl₃ found no lower chloride (Los Alamos report LADC-5728).", "The moments on plutonium are the spins alone, without the orbital moment, which opposes the spin and is usually as large or larger. The real moments on plutonium, and their order, may be quite different, or they may vanish. With five 5f electrons plutonium's real moment is about 1 μB at most, and with six it is zero, so a larger spin here doesn't mean a larger real moment.", "Plutonium has no stable isotope, so this crystal is radioactive.", "Its two gaps alone don't show whether spin–orbit coupling has inverted the bands.", "With spin–orbit coupling a gap in r²SCAN+rVV10 is usually too narrow, unless the bands are inverted, so it needn't be nearer the real one than the gap without.", "r²SCAN+rVV10 can choose the wrong magnetic order, or give one to a crystal that really has none."], "caution": "Some of these results are doubtful; see the notes after them.", "structure": {"cell": {"a": 9.036, "b": 12.874, "c": 6.633, "beta": 124.11}, "sites": [["Sr", "4e", 0, 0.1367, 0.25], ["Pu", "4e", 0, 0.5038, 0.25], ["Cl", "8f", 0.1175, 0.3219, 0.5782], ["Cl", "8f", 0.1941, 0.0584, 0.7594]], "relaxed_in": "r²SCAN+rVV10", "before_relaxation": {"source": "a calculated one, made by putting other elements into a structure from the Materials Project or the Crystallography Open Database and relaxing it with the learned potential PET-OMat", "space_group": "C2/c", "cell": {"a": 9.14, "b": 13.154, "c": 6.63, "beta": 123.93}, "sites": [["Sr", "4e", 0, 0.1377, 0.25], ["Pu", "4e", 0, 0.5053, 0.25], ["Cl", "8f", 0.1197, 0.3253, 0.5773], ["Cl", "8f", 0.1969, 0.058, 0.7592]]}}, "values": {"formation_energy_eV_per_atom": -2.641, "energy_above_hull_meV_per_atom": 0, "cohesive_energy_eV_per_atom": 4.46, "band_gap_eV": 0.63, "gap_is_direct": true, "least_direct_gap_eV": 0.63, "density_g_per_cm3": 4.92, "volume_Å3_per_atom": 26.62, "magnetic_order": "ferromagnetic", "kind_of_order_is_decided_in_this_method": false, "net_moment_μB_per_formula_unit": 6.0, "formation_energy_with_spin_orbit_eV_per_atom": -2.592, "band_gap_with_spin_orbit_eV": 0.31, "dimensions_of_bonding": 3, "is_polar": false, "nearest_neighbours_Å": {"Pu–Cl": 2.91, "Sr–Cl": 2.98}, "neighbours": {"Sr": "8 Cl at 2.98 to 3.04 Å", "Pu": "8 Cl at 2.91 to 2.97 Å and 2 Pu at 3.32 Å [PuCl₈ square antiprism]", "Cl1": "2 Pu at 2.96 and 2.97 Å and 2 Sr at 2.99 and 3.02 Å", "Cl2": "2 Pu at 2.91 and 2.94 Å and 2 Sr at 2.98 and 3.04 Å"}, "lowest_mixture_of_other_formulas": [{"formula": "SrCl2", "space_group": "Pnma", "share_of_atoms": 0.5, "formation_energy_eV_per_atom": -2.932, "structure_is_by_analogy": true}, {"formula": "Pu2Cl5", "space_group": "C2/c", "share_of_atoms": 0.467, "formation_energy_eV_per_atom": -2.505, "structure_is_from": "OQMD"}, {"formula": "Pu", "share_of_atoms": 0.033}], "energy_above_that_mixture_meV_per_atom": -6}, "notes_on_the_results": {"notes": ["Through its 8 Cl, Sr shares faces with 2 Pu, edges with 4 Sr and 3 Pu, and corners with 4 Pu. Through its 8 Cl, Pu shares faces with 2 Sr and 2 Pu, edges with 3 Sr, and corners with 4 Sr.", "The formation energy is relative to fcc Sr (ferromagnetic in r²SCAN+rVV10, unlike the real metal; the moments lower that metal by about 8 meV per Sr atom), distorted δ-Pu (not its usual form, antiferromagnetic in r²SCAN+rVV10, unlike the real metal) and Cl₂ molecules.", "The SrCl₂ in the mixture lies 9 meV per atom below a measured form, which is in space group Fm-3m (COD 1541509).", "The relaxed crystal is itself among the listed phases, one from our own calculations.", "The magnetic order is undecided, since the lowest states are too close to rank with confidence.", "The band gap is direct, at the zone-boundary point k = (0.5, 0.5, 0). Both edges of the gap belong to the majority spin. The valence bands are as high at the zone-boundary point k = (0, 1, 0), to within 0.01 eV. r²SCAN puts the filled 5f levels of plutonium too high and the empty ones too low, so the real gap may be much wider than r²SCAN's, as it was by 1.5 to 2 eV in our tests of three dioxides. Here k is in the reciprocal axes of the conventional cell."]}, "run_times": {"relaxation_and_ground_state": ["r²SCAN+rVV10 single point, 4 runs (12 atoms, spin-polarised): from 67 s (40 k-points, light settings) to 10 min (36 k-points) on 4 vCPUs (Intel Xeon), summing to 17 min.", "r²SCAN+rVV10 single point, 13 runs (spin-polarised): from 9 s (12 atoms, 48 k-points, light settings) to 9.0 min (24 atoms, 60 k-points) on 16 vCPUs, summing to 30 min.", "r²SCAN+rVV10 relaxation (12 atoms, 60 k-points, spin-polarised, 5 steps): 5.2 min on 16 vCPUs (Intel Xeon).", "r²SCAN+rVV10 single point with band energies, 3 runs (12 atoms, spin-polarised): from 1.8 min (45 k-points, bands at 18 k-points) to 6.5 min (120 k-points, bands at 125 k-points) on 16 vCPUs, summing to 11 min.", "r²SCAN+rVV10+SOC single point with band energies, 2 runs (12 atoms, 45 k-points): 4.2 min (bands at 18 k-points) and 14 min (with a search for the band edges over many further k-points) on 16 vCPUs (Intel Xeon).", "Together these used 18 vCPU-hours."]}}